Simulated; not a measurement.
{"material": "amorphous AlLaO₃ on Ge", "family": "amorphous insulators on silicon, germanium and other cubic channels", "design": {"channel": "Ge", "host": "Al", "guest": "La", "share": 0.5, "nitrogen": 0}, "what": "one cell of amorphous AlLaO₃", "formula": "Al21La21O63", "method": "Quenched from the melt with the learned potential PET-MAD, which also gave the vibrations, and relaxed with its cell in r²SCAN (our DFT code). The gap with vibrations is from one snapshot, so its difference from the gap at rest is noisy. A gap is at Γ. It passes over one filled level for every 20 anions, and up to as many empty ones that are spread over fewer than ten atoms. The optical permittivity is from r²SCAN in VASP.", "check_against_measurements": {"summary": "This method failed its check, against internal photoemission from one group on 12 channels and photoemission from seven groups on silicon. Between channels, a change in the insulator's conduction edge over the channel's valence edge was 0.68 eV off (root mean square), where 0.5 was allowed and predicting no change gives 0.70. A change of insulator was 0.69 eV off for electrons, against 0.64, and 0.87 for holes, against 0.92. Without silica, both were about twice as far off as predicting no change. Against internal photoemission, the conduction edges of insulators other than silica lay 0.5 eV too low on silicon, on average, and 0.5 eV too high on germanium. Barriers for holes were 0.7 eV too high on average, and Al₂O₃'s and HfO₂'s on silicon 0.9 to 2.3 eV too high. Nine of the alloy channels weren't compared, SiGe among them. The channel's gap, which the barrier for electrons subtracts, is unchecked, as are the density, the permittivity and the bonds.", "properties": {}}, "caveats": ["By our own rule, a cell is partly crystallised if its cations' strongest Bragg peak is over half a perfect crystal's. Glassy ones have 0.15 to 0.4 of it, and some lie between.", "The hybrid's gaps of these glasses can miss those of real films by about 2 eV either way. Silica's is 9.9 eV against a measured 8.9 (Afanas'ev and Stesmans, 2000)."], "quench_ps": 14.1, "partly_crystallised": false, "density_g_cm3": 4.968, "optical_permittivity_zz": 3.497, "gap_ev": {"r2scan": 4.276, "hse06": 5.315, "dielectric_dependent_pbe0": 6.381, "dielectric_dependent_pbe0_with_vibrations": 5.979}, "cations": {"Al": {"anions_around": 4.19, "median_bond_angstrom": 1.775}, "La": {"anions_around": 6.952, "median_bond_angstrom": 2.503}}, "largest_force_left_ev_angstrom": 0.015, "structure_from_learned_potential": {"lattice_angstrom": [[11.495, 0.0, 0.0], [0.0, 11.495, 0.0], [0.0, 0.0, 11.495]], "sites_fractional": [["Al", 0.8689, 0.9937, 0.2099], ["O", 0.1736, 0.7938, 0.5725], ["O", 0.8544, 0.3569, 0.2361], ["Al", 0.2963, 0.8699, 0.6091], ["La", 0.7949, 0.1592, 0.7542], ["O", 0.1408, 0.1904, 0.1671], ["O", 0.9499, 0.131, 0.9196], ["La", 0.9228, 0.2529, 0.4367], ["O", 0.8163, 0.4859, 0.9105], ["O", 0.1544, 0.0212, 0.9031], ["O", 0.6043, 0.3894, 0.2436], ["O", 0.5017, 0.1562, 0.5406], ["O", 0.8194, 0.9339, 0.3463], ["O", 0.2772, 0.1747, 0.3969], ["La", 0.8357, 0.6778, 0.0548], ["Al", 0.2572, 0.283, 0.1316], ["La", 0.4202, 0.3356, 0.8496], ["O", 0.9343, 0.3288, 0.7493], ["Al", 0.1028, 0.0592, 0.2453], ["La", 0.4071, 0.4989, 0.303], ["O", 0.528, 0.6169, 0.1797], ["Al", 0.1689, 0.6596, 0.4958], ["Al", 0.1914, 0.0886, 0.4874], ["La", 0.8675, 0.6, 0.6441], ["O", 0.5933, 0.4212, 0.976], ["O", 0.5352, 0.8478, 0.2917], ["O", 0.4288, 0.8121, 0.5743], ["La", 0.6554, 0.0328, 0.4448], ["O", 0.0765, 0.571, 0.5882], ["O", 0.7797, 0.4288, 0.4414], ["O", 0.6687, 0.3212, 0.7538], ["O", 0.2245, 0.9674, 0.2146], ["Al", 0.4167, 0.092, 0.6452], ["Al", 0.4186, 0.21, 0.3502], ["O", 0.2857, 0.8844, 0.7627], ["La", 0.6036, 0.3463, 0.5486], ["O", 0.951, 0.1192, 0.2783], ["O", 0.7844, 0.7445, 0.8163], ["O", 0.1127, 0.1849, 0.5783], ["La", 0.9719, 0.5487, 0.3262], ["Al", 0.7274, 0.9811, 0.0334], ["O", 0.6514, 0.5536, 0.7473], ["Al", 0.6843, 0.4385, 0.8484], ["Al", 0.0166, 0.001, 0.9685], ["La", 0.9493, 0.2432, 0.1046], ["La", 0.1735, 0.7773, 0.1886], ["O", 0.3267, 0.1426, 0.7628], ["Al", 0.6506, 0.6834, 0.8272], ["O", 0.3264, 0.6874, 0.2876], ["O", 0.4063, 0.9786, 0.9371], ["La", 0.6737, 0.7188, 0.3819], ["La", 0.2315, 0.3562, 0.517], ["Al", 0.7378, 0.4422, 0.2905], ["Al", 0.5371, 0.5529, 0.0389], ["O", 0.0612, 0.3876, 0.4121], ["O", 0.396, 0.5492, 0.9773], ["O", 0.5386, 0.1226, 0.3039], ["O", 0.9536, 0.8817, 0.8974], ["O", 0.0974, 0.0058, 0.4023], ["O", 0.0357, 0.3721, 0.9662], ["O", 0.8, 0.8727, 0.1121], ["O", 0.4395, 0.404, 0.6614], ["O", 0.6221, 0.6627, 0.9735], ["O", 0.7544, 0.1847, 0.5406], ["O", 0.0297, 0.5592, 0.8155], ["O", 0.5377, 0.7622, 0.7678], ["O", 0.6605, 0.8584, 0.5547], ["O", 0.786, 0.0986, 0.1184], ["La", 0.1814, 0.5142, 0.0132], ["O", 0.392, 0.2346, 0.1892], ["O", 0.3015, 0.0156, 0.5679], ["La", 0.11, 0.7767, 0.8006], ["La", 0.4428, 0.6007, 0.6231], ["O", 0.0102, 0.9802, 0.1251], ["O", 0.382, 0.8113, 0.1053], ["La", 0.96, 0.8715, 0.4933], ["O", 0.2867, 0.5612, 0.4904], ["O", 0.2655, 0.3027, 0.9774], ["O", 0.7082, 0.9917, 0.8795], ["O", 0.5188, 0.0022, 0.7252], ["O", 0.5414, 0.187, 0.9173], ["O", 0.2597, 0.6272, 0.7585], ["O", 0.1894, 0.7259, 0.9822], ["Al", 0.4508, 0.7436, 0.2209], ["Al", 0.1491, 0.5296, 0.7182], ["O", 0.8601, 0.6849, 0.4709], ["O", 0.777, 0.5875, 0.241], ["La", 0.3836, 0.7527, 0.9188], ["O", 0.5823, 0.0121, 0.0579], ["Al", 0.2935, 0.0143, 0.8459], ["O", 0.8639, 0.9882, 0.6741], ["Al", 0.9481, 0.433, 0.86], ["Al", 0.8581, 0.8725, 0.774], ["La", 0.6027, 0.2361, 0.1162], ["Al", 0.5483, 0.0351, 0.8977], ["O", 0.4289, 0.3434, 0.4217], ["O", 0.013, 0.6231, 0.1331], ["O", 0.1985, 0.3881, 0.7272], ["O", 0.0889, 0.7071, 0.3741], ["Al", 0.548, 0.865, 0.6552], ["O", 0.9496, 0.7791, 0.6782], ["O", 0.2374, 0.4279, 0.1841], ["La", 0.4145, 0.001, 0.1682], ["La", 0.112, 0.2235, 0.8046], ["O", 0.555, 0.5742, 0.4579]]}, "structure_after_r2scan": {"lattice_angstrom": [[11.801, 0.167, 0.053], [0.167, 11.934, -0.246], [0.053, -0.246, 10.668]], "sites_fractional": [["Al", 0.8898, 0.0448, 0.2252], ["O", 0.1724, 0.7938, 0.5636], ["O", 0.8063, 0.3227, 0.2123], ["Al", 0.2895, 0.863, 0.6153], ["La", 0.7856, 0.1628, 0.7929], ["O", 0.1635, 0.2178, 0.1671], ["O", 0.9419, 0.1674, 0.9421], ["La", 0.9205, 0.2638, 0.4787], ["O", 0.8238, 0.4569, 0.9211], ["O", 0.145, 0.0621, 0.9042], ["O", 0.6018, 0.39, 0.2959], ["O", 0.5, 0.1493, 0.5645], ["O", 0.844, 0.9837, 0.3632], ["O", 0.3115, 0.146, 0.3822], ["La", 0.8429, 0.6462, 0.0492], ["Al", 0.2859, 0.2859, 0.1122], ["La", 0.4591, 0.2933, 0.8698], ["O", 0.9304, 0.3103, 0.715], ["Al", 0.1162, 0.0855, 0.2218], ["La", 0.4223, 0.4924, 0.3246], ["O", 0.5051, 0.6293, 0.1994], ["Al", 0.1897, 0.6744, 0.4508], ["Al", 0.2103, 0.0746, 0.4687], ["La", 0.8445, 0.626, 0.6292], ["O", 0.5841, 0.4282, 0.9947], ["O", 0.5168, 0.8442, 0.3234], ["O", 0.4126, 0.7855, 0.5986], ["La", 0.6822, 0.0259, 0.4905], ["O", 0.0653, 0.5972, 0.5359], ["O", 0.797, 0.4453, 0.4561], ["O", 0.6684, 0.3217, 0.7753], ["O", 0.2332, 0.0024, 0.1579], ["Al", 0.4172, 0.0684, 0.6544], ["Al", 0.4483, 0.1916, 0.4177], ["O", 0.2605, 0.8905, 0.7788], ["La", 0.615, 0.3689, 0.5629], ["O", 0.9757, 0.1575, 0.2769], ["O", 0.7869, 0.7427, 0.8193], ["O", 0.1262, 0.179, 0.5491], ["La", 0.9675, 0.5638, 0.3342], ["Al", 0.7313, 0.9373, 0.051], ["O", 0.671, 0.5503, 0.7512], ["Al", 0.6847, 0.444, 0.8669], ["Al", 0.0083, 0.0356, 0.9626], ["La", 0.9847, 0.3142, 0.1232], ["La", 0.1638, 0.8279, 0.1864], ["O", 0.3316, 0.1333, 0.7723], ["Al", 0.6572, 0.6806, 0.8374], ["O", 0.2993, 0.709, 0.333], ["O", 0.4059, 0.9853, 0.9435], ["La", 0.6547, 0.7083, 0.3738], ["La", 0.2108, 0.3438, 0.4454], ["Al", 0.7404, 0.4355, 0.2982], ["Al", 0.5298, 0.565, 0.0451], ["O", 0.0344, 0.38, 0.3582], ["O", 0.4007, 0.5826, 0.9656], ["O", 0.5553, 0.1288, 0.32], ["O", 0.9533, 0.9219, 0.8763], ["O", 0.1218, 0.9979, 0.3681], ["O", 0.0554, 0.3858, 0.9227], ["O", 0.8038, 0.8232, 0.1111], ["O", 0.461, 0.408, 0.704], ["O", 0.642, 0.6425, 0.9903], ["O", 0.7454, 0.2032, 0.5437], ["O", 0.9911, 0.5511, 0.7633], ["O", 0.538, 0.7527, 0.7915], ["O", 0.6565, 0.8257, 0.5625], ["O", 0.7749, 0.0657, 0.1267], ["La", 0.1943, 0.5194, 0.0006], ["O", 0.4226, 0.2225, 0.1159], ["O", 0.309, 0.9984, 0.5632], ["La", 0.0892, 0.7756, 0.7941], ["La", 0.4084, 0.5802, 0.6587], ["O", 0.0121, 0.9968, 0.1253], ["O", 0.3625, 0.8181, 0.1322], ["La", 0.9685, 0.8659, 0.4727], ["O", 0.2759, 0.5483, 0.4896], ["O", 0.2721, 0.3241, 0.9519], ["O", 0.7209, 0.9563, 0.8805], ["O", 0.5191, 0.9759, 0.7235], ["O", 0.5941, 0.148, 0.9149], ["O", 0.2174, 0.6112, 0.7613], ["O", 0.1716, 0.7332, 0.9894], ["Al", 0.4216, 0.7513, 0.2573], ["Al", 0.1221, 0.5322, 0.6678], ["O", 0.8488, 0.7106, 0.4398], ["O", 0.7719, 0.5662, 0.2356], ["La", 0.3705, 0.7725, 0.9292], ["O", 0.583, 0.9487, 0.0571], ["Al", 0.2824, 0.0224, 0.8658], ["O", 0.8171, 0.9969, 0.6602], ["Al", 0.9431, 0.4236, 0.8265], ["Al", 0.8331, 0.888, 0.7762], ["La", 0.6306, 0.2281, 0.1498], ["Al", 0.5617, 0.0035, 0.9019], ["O", 0.4225, 0.3342, 0.4445], ["O", 0.0147, 0.5481, 0.1202], ["O", 0.1647, 0.3925, 0.6542], ["O", 0.0782, 0.7267, 0.3443], ["Al", 0.5392, 0.835, 0.6588], ["O", 0.9321, 0.8002, 0.6676], ["O", 0.2723, 0.4211, 0.1912], ["La", 0.4244, 0.012, 0.1807], ["La", 0.1301, 0.2406, 0.7844], ["O", 0.5455, 0.5703, 0.4874]]}, "run_times": ["r²SCAN and HSE06 on the channel's crystal in our DFT code (8 atoms): 44 s on 16 vCPUs (Intel Xeon).", "melt, quench and vibrations of the glass with PET-MAD, 6 runs (105 atoms): 854 to 948 s each on 4 vCPUs (Intel Xeon).", "r²SCAN relaxation of the glass in our DFT code, 6 runs (105 atoms): 147 to 746 s each on 16 vCPUs (AMD EPYC, Intel Xeon).", "levels of the glass in our DFT code, once with HSE06 and twice with dielectric-dependent PBE0, 6 runs (105 atoms): 318 to 396 s each on 16 vCPUs (AMD EPYC, Intel Xeon).", "melt and quench of the insulator on the channel with PET-MAD, 10 runs (234 atoms): 1,223 to 1,320 s each on 16 vCPUs (AMD EPYC).", "r²SCAN relaxation of the stack in our DFT code, 10 runs (234 atoms): 222 to 521 s each on 16 vCPUs (AMD EPYC, Intel Xeon)."]}